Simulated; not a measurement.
{"formula": "AlAsTe", "space_group": "P2_13", "property": "band gap", "method": {"name": "HSE06, without phonons or spin–orbit coupling, but for the values that name the coupling", "program": "dft", "known_error": "In our tests on 27 semiconductors to which it gave under 1 eV, HSE06 missed the measured gap by 0.2 eV on average."}, "notes": ["HSE06's band edges were sought on its k-mesh, at points where the ground state's bands lie at or near their edges, and where its own levels pointed to a narrower gap. So a place that symmetry doesn't fix is usually taken from those bands, and is only rough.", "The change that spin–orbit coupling makes to the gap is from HSE06 made self-consistent with it.", "Coordinates of k are in the reciprocal axes of the conventional cell."], "values": {"band_gap_eV": 0.9, "gap_type": "indirect", "valence_top_at": "near k = (0.43, 0, 0)", "conduction_bottom_at": "R", "least_direct_gap_eV": 1.69, "least_direct_gap_at": "Γ", "band_gap_with_spin_orbit_eV": 0.87, "least_direct_gap_with_spin_orbit_eV": 1.65}, "structure": {"cell": {"a": 6.513}, "sites": [["Al", "4a", 0.2771, 0.2771, 0.2771], ["As", "4a", 0.8648, 0.8648, 0.8648], ["Te", "4a", 0.635, 0.635, 0.635]], "relaxed_in": "r²SCAN", "starting_structure": "a calculated one from the Alexandria database"}, "ground_state": {"method": "r²SCAN", "program": "dft", "energy_above_hull_meV_per_atom": 92, "band_gap_eV": 0.68, "band_gap_with_spin_orbit_eV": 0.65, "magnetic_order": "none"}, "run_times": {"this_property": ["HSE06 single point with band energies, 2 runs (12 atoms): 16 s (3×3×3 k-mesh, bands at 2 k-points) and 30 s (54 k-points, bands at 3 k-points) on 16 vCPUs (AMD EPYC).", "HSE06+SOC single point with band energies (12 atoms, 3×3×3 k-mesh, bands at 2 k-points): 74 s on 32 vCPUs (AMD EPYC).", "Together these used 52 vCPU-minutes."]}}